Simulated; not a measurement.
{"formula": "Gd4Ga2O9", "space_group": "P2_1/c", "property": "dielectric response", "method": {"name": "r²SCAN finite displacements for the vibrations and the Born charges, by forces and Berry phases, and HSE06 perturbation theory for the electronic permittivity, at 0 K, in its magnetic order", "program": "dft", "known_error": "In our tests of this method on magnetic insulators in which HSE06 gave a value, most of them with a U, the electronic permittivity was typically 5% from the measured one (12 crystals, whose mean errors reached 10%), and the static one typically 7% (15, many measured at room temperature, whose mean errors reached 21%)."}, "notes": ["The indices and the reflectance, at normal incidence, hold well below the gap and above the vibrations, and the polarisability is by Clausius and Mossotti's relation. A single permittivity is a mean over directions, and the single index and the reflectance follow from the mean electronic permittivity. The principal indices are listed lowest first, and the birefringence is their spread.", "Tensors have x along a and y in the plane of a and b, and a Born tensor is that of the atom at its site's listed position, with a row for each direction of the field. An element's sites are numbered in the structure's order.", "The listed frequencies are harmonic, at Γ and transverse, with each degenerate set given once. Stability away from Γ wasn't calculated.", "The remaining notes are on the crystal's structure and ground state.", "The gap in r²SCAN is typically 20 to 30% too narrow, by our tests.", "r²SCAN can choose the wrong magnetic order, or give one to a crystal that really has none."], "caution": "Some of these results are doubtful; see the notes after them.", "structure": {"cell": {"a": 7.505, "b": 10.684, "c": 11.408, "beta": 108.21}, "sites": [["Gd", "4e", 0.0839, 0.1156, 0.4093], ["Gd", "4e", 0.235, 0.6141, 0.7175], ["Gd", "4e", 0.2756, 0.0953, 0.8021], ["Gd", "4e", 0.4083, 0.631, 0.0593], ["Ga", "4e", 0.0851, 0.6777, 0.3877], ["Ga", "4e", 0.4488, 0.1725, 0.122], ["O", "4e", 0.0226, 0.5221, 0.3224], ["O", "4e", 0.0342, 0.2285, 0.7487], ["O", "4e", 0.1153, 0.7378, 0.5422], ["O", "4e", 0.189, 0.0044, 0.6048], ["O", "4e", 0.317, 0.2365, 0.9726], ["O", "4e", 0.32, 0.7314, 0.3848], ["O", "4e", 0.335, 0.0016, 0.3923], ["O", "4e", 0.4326, 0.0052, 0.142], ["O", "4e", 0.4773, 0.2417, 0.7675]], "relaxed_in": "r²SCAN", "starting_structure": "a calculated one from the Materials Project"}, "values": {"static_permittivity": 14.8, "electronic_permittivity": 3.57, "ionic_permittivity": 11.2, "refractive_index": 1.89, "principal_refractive_indices": [1.876, 1.891, 1.903], "birefringence": 0.027, "reflectance_below_the_gap": 0.095, "electronic_polarisability_Å3_per_formula_unit": 23.9, "static_permittivity_tensor": [[15.8, 0, -0.1], [0, 13.8, 0], [-0.1, 0, 14.7]], "electronic_permittivity_tensor": [[3.55, 0, 0.03], [0, 3.62, 0], [0.03, 0, 3.54]], "born_charges_e": [{"site": "Gd1", "mean": 3.82, "tensor": [[4.24, 0.05, 0.05], [0, 3.87, -0.38], [0.05, -0.26, 3.34]]}, {"site": "Gd2", "mean": 3.9, "tensor": [[3.99, -0.07, -0.11], [-0.05, 3.91, -0.33], [-0.01, -0.54, 3.8]]}, {"site": "Gd3", "mean": 3.95, "tensor": [[4.4, -0.06, 0.17], [-0.05, 4.0, 0.48], [0.11, 0.6, 3.46]]}, {"site": "Gd4", "mean": 3.81, "tensor": [[3.82, -0.01, 0.08], [-0.04, 3.92, 0.29], [0.07, 0.21, 3.67]]}, {"site": "Ga1", "mean": 2.74, "tensor": [[2.33, 0.2, 0.1], [0.24, 2.75, 0.22], [0.06, 0.38, 3.12]]}, {"site": "Ga2", "mean": 2.74, "tensor": [[2.29, 0.23, 0], [0.27, 2.9, -0.14], [0.01, -0.24, 3.02]]}, {"site": "O1", "mean": -2.23, "tensor": [[-2.29, -0.19, -0.18], [-0.12, -2.65, -0.34], [-0.12, -0.2, -1.74]]}, {"site": "O2", "mean": -2.34, "tensor": [[-2.38, 0.44, -0.36], [0.29, -2.48, 0.1], [-0.17, -0.05, -2.15]]}, {"site": "O3", "mean": -2.3, "tensor": [[-2.12, 0.31, 0.31], [0.18, -2.12, 0.15], [0.11, 0.04, -2.67]]}, {"site": "O4", "mean": -2.48, "tensor": [[-2.51, 0.07, 0.14], [0.02, -2.25, -0.16], [0.09, -0.18, -2.67]]}, {"site": "O5", "mean": -2.28, "tensor": [[-2.11, 0.38, -0.39], [0.26, -2.26, 0.09], [-0.21, 0.06, -2.46]]}, {"site": "O6", "mean": -2.17, "tensor": [[-2.51, 0, 0.01], [0.03, -1.95, -0.1], [-0.01, -0.2, -2.05]]}, {"site": "O7", "mean": -2.56, "tensor": [[-2.55, -0.08, -0.18], [-0.04, -2.53, -0.17], [-0.14, -0.24, -2.59]]}, {"site": "O8", "mean": -2.25, "tensor": [[-2.4, -0.21, 0.1], [-0.14, -2.69, 0.39], [0.09, 0.37, -1.67]]}, {"site": "O9", "mean": -2.35, "tensor": [[-2.21, -0.37, 0.27], [-0.23, -2.42, -0.07], [0.08, -0.14, -2.41]]}], "infrared_active_frequencies_cm-1": [68, 75, 81, 83, 88, 91, 92, 98, 99, 101, 106, 113, 117, 121, 123, 131, 132, 135, 136, 144, 154, 161, 162, 175, 176, 185, 186, 188, 195, 200, 214, 220, 221, 226, 227, 234, 235, 244, 261, 265, 272, 277, 279, 286, 287, 290, 298, 301, 315, 322, 332, 337, 337, 339, 345, 352, 354, 355, 361, 371, 372, 382, 393, 401, 401, 436, 452, 462, 476, 493, 498, 508, 513, 598, 613, 626, 647, 654, 655, 677, 678, 714, 725, 730, 748, 790, 794], "permittivity_that_each_adds": [0.07, 0.03, 0.15, 0.01, 0.02, 0.07, 0.01, 0.4, 0.23, 0.05, 0.04, 0.03, 0.1, 0.01, 0.5, 0.67, 0.0, 0.02, 0.0, 0.1, 0.01, 0.06, 0.01, 0.01, 0.06, 0.0, 0.53, 0.66, 0.33, 0.26, 0.04, 0.18, 0.46, 0.47, 0.05, 0.01, 0.03, 0.0, 0.47, 0.23, 0.39, 0.56, 0.23, 0.04, 0.31, 0.02, 0.9, 0.06, 0.07, 0.51, 0.03, 0.05, 0.08, 0.04, 0.19, 0.0, 0.05, 0.01, 0.15, 0.18, 0.06, 0.13, 0.09, 0.03, 0.06, 0.02, 0.0, 0.0, 0.03, 0.04, 0.01, 0.03, 0.0, 0.03, 0.09, 0.08, 0.01, 0.05, 0.06, 0.09, 0.0, 0.0, 0.0, 0.0, 0.01, 0.01, 0.0], "other_optical_frequencies_cm-1": [59, 68, 69, 70, 79, 84, 87, 88, 94, 97, 98, 101, 110, 112, 118, 119, 132, 133, 135, 140, 140, 146, 148, 150, 158, 165, 176, 177, 188, 190, 197, 198, 205, 205, 220, 222, 228, 230, 243, 248, 263, 268, 272, 272, 279, 289, 290, 298, 302, 304, 323, 333, 333, 336, 338, 348, 349, 350, 365, 366, 367, 369, 374, 377, 395, 401, 401, 411, 418, 462, 469, 475, 477, 494, 520, 540, 602, 615, 627, 642, 653, 666, 678, 686, 688, 718, 726, 737, 792, 792], "highest_polar_longitudinal_frequency_cm-1": 794}, "ground_state": {"method": "r²SCAN", "program": "dft", "energy_above_hull_meV_per_atom": 27, "magnetic_order": "antiferromagnetic", "kind_of_order_is_decided_in_this_method": false}, "notes_on_the_results": {"notes": ["Perturbation theory here doesn't take r²SCAN with spin, so the electronic permittivity is HSE06's, on the same structure. The field's k-mesh was a little too coarse. So HSE06's response is corrected by half of the change that PBEsol shows from that mesh to a converged one, since HSE06's electronic permittivity changed by about that share in our tests. Uncorrected, the mean electronic permittivity is 3.55.", "Of the 11.2 that the ions add to the mean permittivity, 0.90 comes from the vibration at 298 cm⁻¹ (kinetic energy 87% O). The lowest vibration that adds 0.1 or more is at 81 cm⁻¹ (91% Gd), and adds 0.15. The polar vibrations' mean frequency, weighted by what each adds and taken over inverse squares, is 182 cm⁻¹. That leaves out those under 81 cm⁻¹, which together add only 0.10.", "The lowest optical vibration's kinetic energy is 63% Gd and 27% Ga, and the highest one's 97% O.", "The structure's symmetry forbids piezoelectricity.", "For comparison, the crystal was relaxed again and calculated wholly in PBEsol. Its volume there is 1.5% smaller. Its gap on the k-mesh is then 3.38 eV. That gives a mean electronic permittivity of 4.23 and a static one of 16.0, with the lowest vibration at 58 cm⁻¹. That relaxation, and any run in PBEsol with phonons or Berry phases, count in this record's times, but not in its values.", "The remaining notes are on the crystal's structure and ground state.", "The magnetic order is undecided, since the lowest states are too close to rank with confidence."]}, "run_times": {"this_property": ["r²SCAN finite-difference Γ-point phonons with their ground state (60 atoms, 12 k-points, spin-polarised): 13 min on one H100 GPU.", "r²SCAN single point with Berry-phase polarisation, 17 runs (60 atoms, 18 k-points, spin-polarised): 50 to 60 s each on one H100 GPU, summing to 16 min.", "r²SCAN single point with Berry-phase polarisation, 74 runs (60 atoms, 18 k-points, spin-polarised): 7.7 to 25 min each on 16 vCPUs, summing to 15 h.", "HSE06 single point (60 atoms, 4 k-points, spin-polarised): 4.1 min on 16 vCPUs (Intel Xeon).", "HSE06 DFPT permittivity and Born charges with their ground state (60 atoms, 4 k-points, spin-polarised): 66 min on 32 vCPUs (AMD EPYC).", "PBEsol single point (60 atoms, 12 k-points, spin-polarised): 59 s on 4 vCPUs (AMD EPYC 9R45).", "PBEsol single point (60 atoms, 48 k-points, spin-polarised): 82 s on 16 vCPUs (AMD EPYC).", "PBEsol single point (60 atoms, 48 k-points, spin-polarised): 5 s on one H100 GPU.", "PBEsol single point with band energies, 4 runs (60 atoms, 48 k-points, spin-polarised): from 1.7 min (bands at 5 k-points) to 4.7 min (bands at 54 k-points) on 16 vCPUs, summing to 13 min.", "PBEsol DFPT permittivity and Born charges with their ground state (60 atoms, 4 k-points, spin-polarised): 9.9 min on 16 vCPUs (AMD EPYC).", "PBEsol DFPT permittivity and Born charges with their ground state (60 atoms, 12 k-points, 48-point k-mesh for the field's response in a reduced basis, spin-polarised): 12 min on one H100 GPU.", "PBEsol relaxation (60 atoms, 12 k-points, spin-polarised, 6 steps): 6 s on one H100 GPU.", "PBEsol DFPT Γ-point phonons, permittivity and Born charges with their ground state (60 atoms, 12 k-points, 48-point k-mesh for the field's response in a reduced basis, spin-polarised): 21 min on one H100 GPU.", "Together these used 280 vCPU-hours and 63 min of an H100."]}}